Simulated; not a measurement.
{"formula": "Ce6PuMg2", "space_group": "C2/m", "property": "electric field gradients and quadrupole couplings", "method": {"name": "r²SCAN", "program": "dft", "known_error": "In our tests on 74 crystals, none a known magnet or with a U, 83 quadrupole couplings lay typically 10% from the measured ones, but small ones can be far off, and in four salts with nearly degenerate d orbitals Fe's Mössbauer splittings were mostly 1.6 to 3 times too large."}, "notes": ["The gradients are for atoms at rest. Vzz is the tensor's principal value of largest size. A coupling is the size of eQVzz/h, for the isotope's tabulated quadrupole moment Q (Stone, IAEA, INDC(NDS)-0833, 2021). A site's number counts its element's sites in the structure's order.", "Spin–orbit coupling is left out, which can move the gradients at and beside Ce and Pu. In our tests it moved some heavy elements' by next to nothing, and Bi's in Bi₂Se₃ by over half.", "The gradients are those of the magnetic state, whose order, uneven filling of the orbitals or slight distortion can give a site a gradient or an asymmetry that the structure's symmetry forbids. Where it makes a site's atoms differ, the largest is given. An NQR line leaves out the hyperfine field of that order, which would split it.", "The remaining notes are on the crystal's structure and ground state.", "r²SCAN leaves the 4f electron of trivalent Ce at the Fermi level, which can make an insulator a metal. A partly filled 4f shell has several states in r²SCAN, and a calculation can end in one that is up to 0.1 eV per atom above the lowest.", "DFT can miss strong correlation in the 5f bands of plutonium, so the real states at the Fermi level may be quite different."], "caution": "Some of these results are doubtful; see the notes after them.", "structure": {"cell": {"a": 12.385, "b": 7.093, "c": 6.159, "beta": 111.75}, "sites": [["Ce", "4i", 0.1224, 0, 0.7649], ["Ce", "8j", 0.1261, 0.2462, 0.245], ["Pu", "2a", 0, 0, 0], ["Mg", "4i", 0.382, 0, 0.2701]], "relaxed_in": "r²SCAN", "starting_structure": "a calculated one from the Alexandria database"}, "values": {"sites": {"Ce1": {"Vzz_1e21_V_per_m2": null}, "Ce2": {"Vzz_1e21_V_per_m2": null}, "Pu": {"Vzz_1e21_V_per_m2": null}, "Mg": {"Vzz_1e21_V_per_m2": -0.2, "asymmetry": 0.95, "Vzz_axis": "at 32° to its shortest bond (to Mg)", "isotope": "25Mg", "quadrupole_coupling_size_MHz": 0.975, "highest_NQR_line_MHz": 0.26}}}, "ground_state": {"method": "r²SCAN", "program": "dft", "energy_above_hull_meV_per_atom": 0, "magnetic_order": "ferromagnetic", "kind_of_order_is_decided_in_this_method": false}, "notes_on_the_results": {"notes": ["In 10²¹ V/m², Vzz comes out as +7.91 (asymmetry 0.97) at Ce1, +9.26 (asymmetry 0.91) at Ce2 and +1.27 (asymmetry 0.65) at Pu. That isn't given as a value, since the f shell may be partly filled, and this calculation can't be relied on for which of its orbitals are filled.", "Where the asymmetry is near 1, Vzz's sign and axis say little.", "The remaining notes are on the crystal's structure and ground state.", "The magnetic order is undecided, since the lowest states are too close to rank with confidence. DFT often gives a metal weak moments that the real one lacks, so this one's may not be real."]}, "run_times": {"this_property": ["r²SCAN single point with electric field gradients, 2 runs (9 atoms, spin-polarised): 1.7 min (825 k-points) and 4.2 min (1,584 k-points) on 16 vCPUs (AMD EPYC)."]}}